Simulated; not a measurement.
{"title": "On Rh(111) with an adatom, one Rh atom takes 2 hfac", "sort": "ligands on a metal's adatom", "process": "A model of a step in thermal atomic layer etching. Materials and reagents are varied systematically, so this pair needn't be a known or workable etch.", "surface": "Rh(111) with an adatom. The reacting atom is the added Rh. It starts with 3 Rh as neighbours.", "notation": "Each energy is that of its equation's right side less the left, so it's negative where energy is released. What isn't in square brackets is a gas. hfac is hexafluoroacetylacetonate.", "series": [{"series": "On metals with an adatom, a metal atom takes 2 hfac", "what_changes": "the surface", "here": "Rh(111) with an adatom"}, {"series": "On a face-centred cubic metal's (111) face with an adatom, a metal atom takes 2 hfac", "what_changes": "the metal", "here": "Rh"}, {"series": "On Rh(111) with an adatom, one Rh atom takes 2 of an anionic ligand", "what_changes": "the ligand", "here": "hfac"}, {"series": "On Rh(111) with an adatom, one Rh atom takes one hfac after another", "what_changes": "their number", "here": 2}], "method": {"slab": "The slab was cut from the crystal at r²SCAN+rVV10's lattice, with 3 atomic layers, of which the lowest is held at the bulk's places. One further atom sits where the crystal would go on. For this record DFT relaxed all but the 25 held atoms of the slab's 76 (Rh₇₆), in a periodic cell of 13.39 by 13.39 Å at 60° (1.55 nm²) that is 25 Å high.", "dft": "Plane-wave PAW DFT in our DFT code, with a cutoff of 570 eV (around which the plane waves fade out), a 3×3 mesh of k-points centred on Γ, Gaussian smearing of 0.1 eV and a dipole correction. Each gas is one molecule in a box, at the same cutoff. Structures were converged on r²SCAN+rVV10's own forces, to 0.03 eV/Å unless a doubt says otherwise, by our optimiser, in which a learned potential only chooses the next point. Each energy is then a single point with a search for lower electronic states, magnetic ones included. The values in rev-vdW-DF2 and RPBE are such single points on r²SCAN+rVV10's structures, and not those methods' own minima or saddles. RPBE has no dispersion term, so can put a state that dispersion binds, as it does a large adsorbed molecule, far too high.", "search": "Each changed surface was searched with the potential PET-MAD-S 1.6, learned from r²SCAN without spin, with D3(BJ) added, in 144 to 192 relaxations from random starts, short hot dynamics and ligands placed anew. The lowest forms were then annealed and ranked again by a second learned potential, for further starts. Only forms in which every ligand is whole and bonded to the reacting atom, and no other metal atom has moved by over 1.6 Å, were counted. Each ligand also had to be no more than 0.3 Å further from the adatom than from the terrace. Molecules' shapes and spins were searched with the learned potential OrbMol-v2. DFT relaxed the lowest one or few of each, and its own lowest is given. A lower form may exist.", "crystal": "The bulk crystal is Rh in the space group Fm-3m, relaxed in r²SCAN+rVV10, with a 21×21×21 mesh of k-points."}, "known_errors": ["This sort of step hasn't been checked against measurements on surfaces.", "A search with twice the effort and another seed led DFT to a form of one of the changed surfaces over 0.1 eV lower in 11 of 46 repeated cases (by up to 1.33 eV). Those repeats were made without any deeper search. On halides, slabs with 1.5 to 2.1 times the atoms changed 12 cases' energies by 0.076 eV on average (2.1% of their mean size), and by at most 0.22. VASP, on the same structures and where it found the same total moments, changed 26 cases' energies by 0.035 eV on average (1.3% of their mean size), and by at most 0.18. A finer k-mesh changed 24 cases' energies by 0.007 eV on average (0.2% of their mean size), and by at most 0.08.", "Molecules and crystals passed our check of the changes between like cases, against measured or tabulated enthalpies, which include the vibrations that these energies lack. r²SCAN+rVV10's mean errors, with their shares of the enthalpies' mean size, were 0.17 eV (5%) for 19 sublimations of halides, 0.10 eV (9%) for 13 gaseous dimers and adducts, 0.31 eV (33%) for 9 gas reactions that each exchange two to four F for Cl (half of it from InF₃ alone) and 0.33 eV (35%) for 4 reactions that form gaseous acetylacetonates. In the first two groups its values mostly lie above the enthalpies. On r²SCAN+rVV10's structures the four shares were 4, 8, 50 and 52% in HSE06-D3(BJ); 11, 10, 39 and 46% in rev-vdW-DF2; 43, 42, 41 and 53% in RPBE; 4, 5, 35 and 24% in ωB97M-V.", "Energies are electronic ones, extrapolated to no smearing, with no zero-point, thermal or entropy terms and no spin–orbit coupling. They hold for this slab and coverage, and the slab's size wasn't varied for this case.", "These are differences between minima. No barrier was calculated, nor any decomposition of the ligands, and each gas is the one written molecule, though some would condense or form larger ones."], "doubts": ["Some of these results are doubtful; see the notes after them."], "values": [{"quantity": "energy to take up the last ligand from its acid", "definition": "[the surface with 1 hfac on its Rh atom] + Hhfac → [the surface with 2 hfac on its Rh atom] + 0.5 H₂", "eV": {"r²SCAN+rVV10": -3.03, "rev-vdW-DF2": -2.34, "RPBE": 0.1}, "agreement": "The 2 methods with dispersion agree on the sign, and span 0.69 eV, or 23% of r²SCAN+rVV10's value. RPBE, without dispersion, has the opposite sign to r²SCAN+rVV10."}, {"quantity": "energy for the atom to leave with its ligands", "definition": "[the surface with 2 hfac on its Rh atom] → [the surface without its Rh atom] + Rh(hfac)₂", "eV": {"r²SCAN+rVV10": 5.2, "rev-vdW-DF2": 4.01, "RPBE": -0.4}, "agreement": "The 2 methods with dispersion agree on the sign, and span 1.19 eV, or 23% of r²SCAN+rVV10's value. RPBE, without dispersion, has the opposite sign to r²SCAN+rVV10."}, {"quantity": "energy of the whole removal from this site", "definition": "[the starting surface] + 2 Hhfac → [the surface without its Rh atom] + Rh(hfac)₂ + H₂", "eV": {"r²SCAN+rVV10": 0.08, "rev-vdW-DF2": 0.19, "RPBE": 0.38}, "agreement": "The 2 methods with dispersion agree on the sign, and span 0.11 eV. RPBE, without dispersion, has the same sign as r²SCAN+rVV10."}, {"quantity": "energy of the whole removal from the bulk crystal", "definition": "[one Rh atom's share of the bulk crystal] + 2 Hhfac → Rh(hfac)₂ + H₂", "eV": {"r²SCAN+rVV10": 1.67, "rev-vdW-DF2": 1.81, "RPBE": 1.68}, "agreement": "The 2 methods with dispersion agree on the sign, and span 0.14 eV, or 8% of r²SCAN+rVV10's value. RPBE, without dispersion, has the same sign as r²SCAN+rVV10."}], "notes": ["In rev-vdW-DF2 the atoms' moments differ much from r²SCAN+rVV10's in the starting surface, the surface with 1 hfac on its Rh atom and the surface with 2 hfac on its Rh atom.", "In RPBE the atoms' moments differ much from r²SCAN+rVV10's in the starting surface, the surface with 1 hfac on its Rh atom and the surface with 2 hfac on its Rh atom."], "states": {"about": "All of these are r²SCAN+rVV10's, unless a key names another method. An atom's number is its place in the cell, and a bonded neighbour is any atom within about 1.3 times the sum of the covalent radii. Atoms' moments are Hirshfeld's. Where a molecule has no bound empty level, its LUMO is a state of its box. A d band's centre is taken from 10 eV below the Fermi level to 5 eV above. The dipole is the whole cell's, and is positive where its positive end is on top. Numbers differ from state to state. Positions are those of the reacting atom, its ligands and their bonded neighbours, or of the atoms around a vacancy, with the vacuum along +z.", "each": [{"state": "the starting surface", "formula": "Rh₇₆", "bonded_neighbours_Å": {"Rh76": "Rh63 2.48, Rh64 2.48, Rh68 2.48"}, "bonds_that_tie_it_to_the_surface_Å": {"Rh76": [2.48, 2.48, 2.48]}, "bader_charges_e": {"Rh76": 0.04}, "moments_muB": {"cell": 1.03, "Rh76": 1.15}, "work_function_eV": 4.85, "d_band_centres_from_the_fermi_level_eV": {"Rh76": -1.54}, "cell's_moment_by_method_muB": {"r²SCAN+rVV10": 1.0, "rev-vdW-DF2": 0.0, "RPBE": 0.5}, "dipole_e_Å": 0.24, "positions_Å": "Rh63 8.00 4.62 10.31; Rh64 10.75 4.62 10.31; Rh68 9.38 7.00 10.31; Rh76 9.37 5.41 12.22"}, {"state": "the surface with 1 hfac on its Rh atom", "formula": "Rh₇₆C₅HO₂F₆", "other_starts_relaxed_by_dft_lie_higher_by_eV": [0.0, 0.02, 0.04, 0.05, 0.12], "bonded_neighbours_Å": {"Rh76": "O89 1.98, Rh64 2.38, Rh68 2.44, Rh69 2.73, Rh63 3.15"}, "bonds_that_tie_it_to_the_surface_Å": {"Rh76": [2.38, 2.44, 2.73, 3.15]}, "ligands'_bonds_to_metal_atoms_Å": ["hfac: O77–Rh69 2.17, O77–Rh74 2.33, C78–Rh70 2.06, C83–Rh65 2.22, C84–Rh65 2.28, O89–Rh76 1.98"], "rise_from_its_starting_place_Å": -0.06, "bader_charges_e": {"Rh76": 0.37, "O77": -1.02, "O89": -1.1, "sum over the ligands": -1.18}, "moments_muB": {"cell": -0.4, "Rh76": 1.03, "O77": 0.02, "O89": 0.07}, "work_function_eV": 5.3, "d_band_centres_from_the_fermi_level_eV": {"Rh76": -1.77}, "dipole_e_Å": -0.14}, {"state": "the surface with 2 hfac on its Rh atom", "formula": "Rh₇₆C₁₀H₂O₄F₁₂", "other_starts_relaxed_by_dft_lie_higher_by_eV": [0.01, 0.03], "bonded_neighbours_Å": {"Rh76": "O89 2.04, O103 2.05, O77 2.05, O91 2.06, Rh68 2.61, Rh64 2.64"}, "bonds_that_tie_it_to_the_surface_Å": {"Rh76": [2.61, 2.64]}, "ligands'_bonds_to_metal_atoms_Å": ["hfac: O77–Rh64 2.16, O77–Rh76 2.05, C78–Rh60 2.15, C83–Rh59 2.17, C84–Rh59 2.16, O89–Rh63 2.20, O89–Rh76 2.04", "hfac: O91–Rh68 2.20, O91–Rh76 2.06, C92–Rh72 2.12, C97–Rh73 2.18, C98–Rh73 2.17, O103–Rh69 2.22, O103–Rh76 2.05"], "rise_from_its_starting_place_Å": 0.25, "bader_charges_e": {"Rh76": 0.92, "O77": -1.04, "O89": -1.06, "O91": -1.04, "O103": -1.06, "sum over the ligands": -2.59}, "moments_muB": {"cell": -2.5, "Rh76": 0.33, "O77": 0.02, "O89": 0.0, "O91": 0.03, "O103": 0.0}, "work_function_eV": 5.35, "d_band_centres_from_the_fermi_level_eV": {"Rh76": -1.66}, "cell's_moment_by_method_muB": {"r²SCAN+rVV10": 2.5, "rev-vdW-DF2": 0.0, "RPBE": 0.0}, "dipole_e_Å": -0.18, "positions_Å": "Rh59 9.33 2.29 10.48; Rh60 12.04 2.33 10.40; Rh63 8.01 4.60 10.31; Rh64 10.81 4.66 10.22; Rh68 9.31 6.93 10.21; Rh69 12.06 6.99 10.31; Rh72 8.03 9.25 10.39; Rh73 10.73 9.30 10.46; Rh76 10.00 5.80 12.47; O77 11.52 4.44 12.25; C78 11.50 3.06 12.35; C79 12.51 2.61 13.40; F80 13.73 3.11 13.16; F81 12.14 3.03 14.62; F82 12.61 1.27 13.45; C83 10.19 2.40 12.47; C84 8.90 3.02 12.47; C85 7.83 2.28 13.28; F86 6.58 2.55 12.84; F87 7.88 2.67 14.55; F88 7.99 0.94 13.26; O89 8.58 4.33 12.42; H90 10.23 1.41 12.91; O91 8.48 7.18 12.23; C92 8.53 8.55 12.33; C93 7.53 9.02 13.38; F94 7.45 10.36 13.44; F95 6.29 8.54 13.15; F96 7.89 8.59 14.61; C97 9.84 9.20 12.45; C98 11.13 8.58 12.46; C99 12.20 9.32 13.27; F100 12.15 8.93 14.55; F101 13.45 9.05 12.83; F102 12.05 10.65 13.25; O103 11.43 7.26 12.42; H104 9.81 10.19 12.88"}, {"state": "Hhfac", "formula": "C₅H₂O₂F₆", "bonded_neighbours_Å": {"H1": "O14 1.01"}, "bader_charges_e": {"H1": 0.65, "O14": -1.16}}, {"state": "H₂", "formula": "H₂", "bonded_neighbours_Å": {"H1": "H2 0.74"}, "bader_charges_e": {"H1": 0.0, "H2": 0.0}}, {"state": "the surface without its Rh atom", "formula": "Rh₇₅", "work_function_eV": 5.12, "dipole_e_Å": 0.0}, {"state": "Rh(hfac)₂", "formula": "RhC₁₀H₂O₄F₁₂", "bonded_neighbours_Å": {"Rh1": "O2 1.96, O16 1.96, O28 1.96, O14 1.97"}, "bader_charges_e": {"Rh1": 1.14, "O2": -1.1, "O14": -1.1, "O16": -1.1, "O28": -1.1}, "moments_muB": {"molecule": 1.0, "Rh1": 0.82}, "homo_lumo_gap_eV": {"r²SCAN+rVV10": 1.12}, "positions_Å": "Rh1 11.00 8.57 11.03; O2 11.28 9.11 12.90; C3 10.36 9.54 13.66; C4 10.89 9.89 15.06; F5 11.44 8.81 15.63; F6 11.82 10.84 14.98; F7 9.91 10.33 15.87; C8 9.01 9.71 13.37; C9 8.48 9.41 12.13; C10 6.98 9.62 11.88; F11 6.40 8.46 11.55; F12 6.79 10.48 10.87; F13 6.35 10.10 12.96; O14 9.08 8.96 11.10; H15 8.36 10.08 14.14; O16 10.72 8.02 9.17; C17 11.64 7.59 8.40; C18 11.12 7.25 7.00; F19 10.17 6.31 7.09; F20 10.58 8.33 6.43; F21 12.08 6.79 6.20; C22 12.99 7.42 8.69; C23 13.53 7.72 9.94; C24 15.02 7.51 10.19; F25 15.65 7.04 9.11; F26 15.60 8.67 10.53; F27 15.21 6.65 11.19; O28 12.92 8.17 10.96; H29 13.64 7.05 7.92"}]}, "notes_on_the_results": {"doubts": ["r²SCAN makes this metal's bare face weakly magnetic, where RPBE doesn't, so its energies can include a change of that magnetism.", "In the surface with 2 hfac on its Rh atom the ligands come within 2.9 Å of their periodic images, so its energy is that of a crowded layer.", "The program warned of the electronic state or energy of the surface with 2 hfac on its Rh atom (unconfirmed state)."]}, "run_times": ["r²SCAN+rVV10 relaxation in our DFT code, with the learned potential PET-MAD choosing the steps, 10 runs (76 to 104 atoms): 2,524 to 9,095 s each on 32 vCPUs (AMD EPYC, Intel Xeon).", "r²SCAN+rVV10 single point in our DFT code, with a search for lower electronic states, 10 runs (76 to 104 atoms): 1,692 to 6,248 s each on 32 vCPUs (AMD EPYC, Intel Xeon).", "rev-vdW-DF2 single point in our DFT code, with a search for lower electronic states, 3 runs (76 to 104 atoms): 416 to 928 s each on 32 vCPUs (AMD EPYC, Intel Xeon).", "RPBE single point in our DFT code, with a search for lower electronic states, 3 runs (76 to 104 atoms): 619 to 1,248 s each on 32 vCPUs (Intel Xeon).", "search for low forms with the learned potential PET-MAD and D3(BJ), 3 runs (75 to 104 atoms): 1,383 to 1,653 s each on 16 vCPUs (AMD EPYC).", "anneals by molecular dynamics, and relaxations with a learned potential, and not DFT, 3 runs (75 to 104 atoms): 72 to 123 s each on one shared H100.", "search for a molecule's low forms with the learned potential OrbMol-v2, 3 runs (2 to 29 atoms): 16 to 507 s each on 8 vCPUs (AMD EPYC).", "r²SCAN+rVV10 relaxation of a molecule in our DFT code, with the learned potential OrbMol-v2 choosing the steps, 3 runs (2 to 29 atoms): 10 to 1,231 s each on 16 vCPUs (AMD EPYC, Intel Xeon).", "r²SCAN+rVV10 single point of a molecule in our DFT code, with a search for lower electronic states, 2 runs (15 to 29 atoms): 29 to 319 s each on 16 vCPUs (AMD EPYC, Intel Xeon).", "rev-vdW-DF2 single point of a molecule in our DFT code, with a search for lower electronic states, 2 runs (15 to 29 atoms): 20 to 109 s each on 16 vCPUs (AMD EPYC, Intel Xeon).", "RPBE single point of a molecule in our DFT code, with a search for lower electronic states, 2 runs (15 to 29 atoms): 13 to 112 s each on 16 vCPUs (AMD EPYC).", "r²SCAN+rVV10 single point of a molecule in our DFT code, with a search for lower electronic states (2 atoms): 37 s on 8 vCPUs (AMD EPYC).", "rev-vdW-DF2 single point of a molecule in our DFT code, with a search for lower electronic states (2 atoms): 16 s on 8 vCPUs (AMD EPYC).", "RPBE single point of a molecule in our DFT code, with a search for lower electronic states (2 atoms): 8 s on 8 vCPUs (AMD EPYC).", "r²SCAN+rVV10 relaxation in our DFT code, with the learned potential PET-MAD choosing the steps (75 atoms): 273 s on 16 vCPUs (AMD EPYC).", "r²SCAN+rVV10 single point in our DFT code, with a search for lower electronic states (75 atoms): 2,600 s on 16 vCPUs (AMD EPYC).", "rev-vdW-DF2 single point in our DFT code, with a search for lower electronic states (75 atoms): 638 s on 16 vCPUs (AMD EPYC).", "RPBE single point in our DFT code, with a search for lower electronic states (75 atoms): 964 s on 16 vCPUs (Intel Xeon).", "r²SCAN+rVV10 single point of the bulk crystal in our DFT code, with a search for lower electronic states (1 atoms): 11 s on 16 vCPUs (Intel Xeon).", "rev-vdW-DF2 single point of the bulk crystal in our DFT code, with a search for lower electronic states (1 atoms): 6 s on 16 vCPUs (AMD EPYC).", "RPBE single point of the bulk crystal in our DFT code, with a search for lower electronic states (1 atoms): 6 s on 16 vCPUs (AMD EPYC)."]}